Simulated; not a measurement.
{"formula": "Cu4Ga3AlSe8", "space_group": "P1", "property": "refractive index and optical absorption", "method": {"name": "r²SCAN by independent particles, moved to HSE06's gap, without excitons, local fields, phonons or spin–orbit coupling", "program": "dft", "known_error": "In our tests on 54 crystals with direct gaps over 1.2 eV, it missed the refractive index measured below the gap by 3% on average, while Abbe numbers were about a quarter too high, and absorption near the edge was often only half the measured."}, "notes": ["The onsets share the error of HSE06's gap. In our tests on 80 compounds of Cu or Ag, HSE06 missed the measured gap by 0.35 eV on average, and was usually too narrow.", "The remaining notes are on the crystal's structure and ground state.", "r²SCAN puts Cu's and Ag's filled d levels too high, so such a compound's gap is typically 0.6 to 1.1 eV too narrow, and can close."], "caution": "Some of these results are doubtful; see the notes after them.", "values": {"refractive_index_at_long_wavelengths": 2.76, "electronic_permittivity": 7.64, "refractive_index_at_589_nm": 3.09, "refractive_index_at_589_nm_by_polarisation": {"at 36° from b": 3.05, "at 38° from c": 3.11, "at 40° from a": 3.11}, "birefringence_at_long_wavelengths": 0.01, "birefringence_at_589_nm": 0.057, "abbe_number": null, "onset_of_direct_absorption_at_1_per_μm_eV": 1.66, "onset_above_band_gap_eV": 0.1, "onset_of_direct_absorption_at_10_per_μm_eV": 2.67, "direct_absorption_at_589_nm_per_μm": 4.8, "efficiency_of_an_ideal_solar_cell_0.5_μm_thick_by_direct_absorption_percent": 28.1}, "structure": {"cell": {"a": 5.605, "b": 6.813, "c": 10.452, "alpha": 89.42, "beta": 74.45, "gamma": 65.71}, "sites": [["Cu", "1a", 0, 0, 0], ["Cu", "1a", 0.1232, 0.1251, 0.6245], ["Cu", "1a", 0.4986, 0.4992, 0.4999], ["Cu", "1a", 0.6257, 0.624, 0.1252], ["Ga", "1a", 0.3736, 0.3749, 0.8749], ["Ga", "1a", 0.7487, 0.7499, 0.7501], ["Ga", "1a", 0.8751, 0.8743, 0.3748], ["Al", "1a", 0.2499, 0.2493, 0.2497], ["Se", "1a", 0.0655, 0.812, 0.5624], ["Se", "1a", 0.1893, 0.9377, 0.1865], ["Se", "1a", 0.3076, 0.0626, 0.812], ["Se", "1a", 0.435, 0.1882, 0.4369], ["Se", "1a", 0.5621, 0.3117, 0.0637], ["Se", "1a", 0.688, 0.4356, 0.6857], ["Se", "1a", 0.8131, 0.5594, 0.3124], ["Se", "1a", 0.9346, 0.6895, 0.9395]], "relaxed_in": "r²SCAN", "starting_structure": "a guess, made by putting other elements into another crystal's structure, and relaxing or resizing it with learned potentials"}, "ground_state": {"method": "r²SCAN", "program": "dft", "energy_above_hull_meV_per_atom": 1, "magnetic_order": "none"}, "notes_on_the_results": {"notes": ["Every transition is moved up by 0.79 eV, which makes the least direct gap 1.56 eV, as in HSE06. That is also its band gap.", "The transition across r²SCAN's least direct gap, at Γ, is allowed: its Kane energy 2|p|²/m is 2.06 eV, as a mean over polarisations. Another strong transition lies only 0.12 eV higher, and isn't counted.", "Some polarisation reaches 1 per μm at 1.58 eV, and at 1.69 eV all of them do, a spread of 0.12 eV. The first polarisation lies at 36° from b and the last at 12° from a, 90° apart.", "Up to 9 eV, the mean ε₂, smoothed, has peaks of 7.1 at 3.1 eV, 8.0 at 5.0 eV, 9.3 at 6.0 eV and 9.5 at 7.8 eV.", "Light of 589 nm lies above the direct gap, so the index there is the real part of a complex one, which we haven't tested and which can change fast with the wavelength. The mean index rises by 0.1800 from 656 to 486 nm, for an Abbe number of 11.6, which doesn't count, since the crystal absorbs at or near those wavelengths.", "Sunlight (AM1.5G) offers 27.0 mA/cm² above the band gap of 1.56 eV, of which a film 500 nm thick on a mirror, with no reflection at its front, absorbs 24.3. With only the radiative loss of a perfect absorber with that gap, a film's efficiency would be 28.1%. That is as uncertain as the absorption near the edge.", "The shift exceeds the gap that it corrects, so the strength of the absorption near the edge is uncertain."]}, "run_times": {"this_property": ["HSE06 single point with band energies (16 atoms, 60 k-points, bands at 3 k-points): 74 s on 32 vCPUs (AMD EPYC).", "r²SCAN single point with independent-particle optics, 2 runs (16 atoms, 105 k-points): 52 s (1 k-point for the optics, 24 empty bands) and 38 min (66 empty bands) on 16 vCPUs.", "Together these used 11 vCPU-hours."]}}